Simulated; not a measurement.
{"material": "amorphous SiO₂/largely crystalline HfO₂ with an oxide layer of 50% Nb and 50% Zr", "family": "dipole layers between amorphous silica and largely crystalline hafnia", "design": {"dopant": "Nb", "codopant": "Zr", "share": 50}, "added_cations_1e14_per_cm2": {"Nb": 3.63, "Zr": 3.63}, "method": "Learned potentials made this structure. NEP89 quenched the two films, and PET-MAD relaxed them, and then, with every mass set to 25 u, melted the middle of the stack at 5000 K, held it at 3200 K for 4.5 ps, cooled it to 1400 K in 9 ps and then to 100 K, and relaxed it. r²SCAN at 500 eV (PAW, Γ point, dipole correction) then relaxed it for up to 12 steps, towards 0.12 eV/Å. Atoms tagged 0 stayed where the potentials put them, and those tagged 2 moved as one body. The undoped stacks' and crystalline oxides' values were calculated beforehand in the DFT code, with the same PAW files. A threshold shift is the vacuum step of a blank, which is the same stack with a layer of HfO₂, less this stack's.", "check_against_measurements": "This method missed its check: for six elements, differences between mean shifts were 0.32 V off, where 0.25 was allowed and predicting no change gives 0.44. That supports a large change's direction, and not its size. The other quantities are unchecked. No measured shift was compared for Nb. No measured shift was compared for Zr.", "limits": "There is no silicon channel, gate metal or fixed charge, and the layer was put at the interface by hand. The potentials have no explicit long-range electrostatics. PET-MAD's energies favour large dipoles more than r²SCAN's do, so it probably exaggerates differences between layers. The slab's free faces can set its gap. The melt's height is fixed by an assumed volume for each oxide, which the added thickness mostly repeats.", "note": "This is one small glass. Its step scatters from glass to glass by 0.6 to 1.2 V, depending on the layer, so only the mean of many is a prediction. A state's shares are as the DFT code divides it among the atoms, and another division would give other shares.", "zero_of_the_shifts": "The blank only adds HfO₂ to HfO₂, which should shift nothing, yet its vacuum step lies 0.26 ± 0.05 V from that of the stack with no layer, for an unknown cause. So the zero of these shifts is unsure by about that much, and those from the blank were mostly more negative than the measured ones. This layer's mean shift is negative from the blank and positive from the stack with no layer, so the calculation doesn't show which way it moves a threshold.", "threshold_shift_of_all_cells_V": {"mean": -0.132, "standard_error": 0.067, "cells": 126, "mean_from_the_stack_with_no_layer": 0.133}, "r2SCAN": {"vacuum_step_hafnia_less_silica_eV": -1.333, "slab_gap_eV": 3.098, "highest_filled_state_shares": {"O": 0.95, "Si": 0.0, "Hf": 0.05, "Nb": 0.0, "Zr": 0.0}, "lowest_empty_state_shares": {"O": 0.31, "Si": 0.0, "Hf": 0.06, "Nb": 0.63, "Zr": 0.01}, "threshold_shift_V": -0.167, "largest_force_left_eV_per_angstrom": 0.111, "dopants": {"Nb": {"effective_coordination_number": 4.97, "oxygen_bond_angstrom": 1.937, "share_of_its_oxygens_on_Si": 0.14, "share_of_its_oxygens_on_Hf": 0.67}, "Zr": {"effective_coordination_number": 4.82, "oxygen_bond_angstrom": 2.05, "share_of_its_oxygens_on_Si": 0.5, "share_of_its_oxygens_on_Hf": 0.28}}, "Si_O_Si_bridges": 42, "oxygens_on_one_Si": 12, "O_O_bonds": 0}, "structure_from_the_learned_potentials": {"cell_angstrom": [10.5, 10.5, 30.0], "elements": "O Si O O O O Si O O O Si O O O Si O O Si O Si O Si O O O Si O Si Si O Si Si O O O O Si O O O O O Si O O O O O Si Si Si Si O O O O O O O O Si O O Si Si Si O O Si O Si O O Hf O Hf Hf Hf Hf O Hf O Hf Hf O O Hf O Hf O Hf O Hf O O Hf O O O Hf O Hf O O O O O O O O O O Hf O O O O O O O O O O O Hf Hf Hf O Hf O O Hf O O O O Hf O Hf O Hf O O O O Nb O Zr O Zr O O O O O Nb O O O O Nb O O O O Zr O Zr Nb O", "tags": "01010000100110100100010101110100001000111101111011010101101111101001001111221122122112121211222211111221222112212122211112221221111212111222212111111111111111111111111111", "positions_angstrom": [[2.121, 7.28, 5.463], [6.97, 8.13, 10.027], [10.264, 1.556, 8.198], [3.495, 7.587, 18.572], [2.691, 8.242, 7.953], [8.355, 8.876, 7.018], [4.831, 10.38, 6.347], [0.05, 10.174, 6.238], [8.65, 1.628, 14.129], [6.27, 8.581, 8.586], [0.687, 0.964, 6.975], [10.039, 7.968, 12.21], [1.569, 2.79, 10.072], [10.127, 7.461, 5.834], [9.94, 7.387, 10.725], [0.096, 8.623, 8.25], [5.405, 4.219, 6.613], [5.462, 5.527, 10.432], [1.073, 3.748, 7.803], [0.381, 2.865, 8.958], [3.674, 9.359, 5.769], [9.561, 4.282, 11.184], [3.021, 3.514, 5.94], [6.23, 9.128, 11.06], [0.8, 4.905, 5.479], [4.973, 6.562, 14.857], [8.228, 4.144, 12.066], [4.968, 2.116, 13.608], [0.868, 6.426, 6.047], [7.309, 1.722, 11.847], [1.425, 3.586, 6.228], [3.498, 0.993, 8.57], [4.831, 1.484, 5.873], [4.603, 10.494, 7.94], [3.606, 9.852, 12.444], [6.742, 6.724, 6.856], [9.913, 8.779, 6.788], [4.023, 2.496, 8.172], [3.294, 0.612, 10.106], [2.834, 3.94, 12.228], [5.412, 7.845, 13.962], [9.661, 5.815, 10.779], [6.857, 8.356, 7.1], [4.138, 5.953, 11.309], [2.14, 6.204, 13.396], [9.603, 3.481, 9.764], [5.95, 4.032, 10.874], [1.055, 6.288, 7.666], [3.353, 5.423, 12.67], [6.868, 3.314, 11.996], [1.317, 7.613, 8.556], [7.722, 6.295, 15.981], [0.813, 2.128, 5.825], [8.62, 8.125, 10.036], [2.126, 0.716, 7.717], [3.81, 2.256, 14.673], [6.054, 3.304, 13.42], [6.137, 9.443, 6.104], [0.244, 3.69, 12.127], [0.992, 7.443, 10.13], [3.243, 0.736, 11.708], [1.886, 1.475, 12.221], [4.511, 5.392, 13.844], [5.452, 5.758, 7.227], [7.554, 0.908, 13.252], [3.242, 7.932, 6.435], [4.287, 6.706, 6.62], [6.608, 6.652, 10.627], [4.372, 2.923, 6.629], [5.309, 5.519, 8.833], [1.631, 2.999, 11.694], [8.008, 6.811, 14.485], [1.099, 2.124, 20.468], [7.858, 5.592, 18.819], [2.63, 3.424, 22.516], [4.38, 4.838, 23.001], [4.569, 5.954, 19.465], [9.49, 2.978, 20.484], [4.38, 10.086, 23.015], [6.135, 5.95, 22.721], [6.098, 8.692, 20.411], [9.629, 3.42, 22.52], [0.88, 4.836, 23.001], [2.69, 8.638, 20.347], [9.593, 4.268, 18.846], [2.63, 0.698, 22.719], [9.772, 8.564, 20.381], [4.379, 8.712, 24.487], [0.985, 0.869, 18.868], [7.876, 3.463, 24.474], [4.65, 0.663, 18.675], [4.352, 7.37, 20.85], [9.631, 2.17, 24.103], [2.629, 8.672, 22.531], [4.377, 3.466, 24.472], [0.881, 10.084, 23.015], [9.538, 1.348, 19.198], [9.329, 6.628, 19.868], [7.772, 2.042, 20.829], [10.045, 8.624, 17.058], [8.297, 7.241, 17.201], [7.882, 4.836, 23.005], [0.88, 6.27, 24.532], [7.916, 9.383, 20.967], [4.381, 1.027, 24.532], [6.127, 3.426, 22.518], [6.128, 8.674, 22.532], [0.752, 4.586, 20.85], [1.261, 2.654, 17.802], [0.881, 1.026, 24.533], [0.883, 3.465, 24.472], [0.844, 2.174, 15.365], [2.631, 7.417, 24.111], [4.46, 4.556, 20.932], [7.886, 6.27, 24.535], [9.63, 0.693, 22.724], [6.132, 0.698, 22.721], [1.311, 7.15, 20.734], [0.592, 8.008, 18.68], [6.257, 9.856, 18.751], [0.887, 9.855, 20.748], [9.632, 5.948, 22.717], [9.628, 8.67, 22.53], [4.38, 6.271, 24.531], [6.181, 3.102, 20.314], [7.879, 10.084, 23.017], [6.131, 2.174, 24.102], [3.676, 7.077, 15.73], [2.624, 3.445, 20.428], [7.832, 4.553, 20.727], [4.201, 2.151, 20.087], [2.631, 2.175, 24.101], [4.419, 9.93, 20.729], [2.629, 5.95, 22.716], [10.301, 7.482, 15.302], [10.327, 9.972, 14.36], [7.982, 0.561, 18.101], [7.881, 1.025, 24.537], [9.632, 7.416, 24.111], [0.881, 8.712, 24.487], [6.132, 7.419, 24.112], [2.69, 10.124, 18.774], [7.876, 8.71, 24.488], [9.029, 9.398, 18.723], [0.067, 4.727, 15.122], [3.325, 8.556, 16.958], [4.465, 1.739, 12.114], [10.062, 3.818, 16.806], [8.912, 2.087, 16.789], [1.365, 6.139, 15.307], [7.723, 9.792, 13.152], [2.646, 5.079, 19.192], [6.067, 6.178, 15.983], [0.677, 5.728, 17.437], [8.187, 4.879, 16.715], [0.694, 5.96, 19.347], [0.372, 0.098, 17.086], [1.636, 8.57, 16.361], [2.681, 4.498, 16.059], [6.45, 7.0, 19.386], [9.906, 0.897, 15.456], [4.402, 10.0, 16.776], [3.769, 2.024, 17.419], [6.387, 1.828, 18.591], [5.972, 0.786, 13.911], [5.506, 9.384, 12.829], [8.516, 10.063, 16.307], [9.164, 8.363, 13.858], [2.614, 2.713, 16.18], [6.035, 4.58, 18.844]]}, "structure_after_r2SCAN": {"cell_angstrom": [10.5, 10.5, 30.0], "elements": "O Si O O O O Si O O O Si O O O Si O O Si O Si O Si O O O Si O Si Si O Si Si O O O O Si O O O O O Si O O O O O Si Si Si Si O O O O O O O O Si O O Si Si Si O O Si O Si O O Hf O Hf Hf Hf Hf O Hf O Hf Hf O O Hf O Hf O Hf O Hf O O Hf O O O Hf O Hf O O O O O O O O O O Hf O O O O O O O O O O O Hf Hf Hf O Hf O O Hf O O O O Hf O Hf O Hf O O O O Nb O Zr O Zr O O O O O Nb O O O O Nb O O O O Zr O Zr Nb O", "tags": "01010000100110100100010101110100001000111101111011010101101111101001001111221122122112121211222211111221222112212122211112221221111212111222212111111111111111111111111111", "positions_angstrom": [[2.121, 7.28, 5.463], [7.022, 8.161, 10.012], [10.264, 1.556, 8.198], [3.838, 7.859, 18.552], [2.691, 8.242, 7.953], [8.355, 8.876, 7.018], [4.831, 10.38, 6.347], [0.05, 10.174, 6.238], [8.732, 1.772, 14.154], [6.27, 8.581, 8.586], [0.687, 0.964, 6.975], [10.117, 8.055, 12.18], [1.586, 2.812, 10.067], [10.127, 7.461, 5.834], [9.982, 7.428, 10.716], [0.096, 8.623, 8.25], [5.405, 4.219, 6.613], [5.531, 5.558, 10.418], [1.073, 3.748, 7.803], [0.381, 2.865, 8.958], [3.674, 9.359, 5.769], [9.62, 4.329, 11.187], [3.021, 3.514, 5.94], [6.332, 9.183, 11.05], [0.8, 4.905, 5.479], [5.118, 6.679, 14.873], [8.302, 4.219, 12.092], [5.058, 2.183, 13.582], [0.868, 6.426, 6.047], [7.404, 1.8, 11.849], [1.425, 3.586, 6.228], [3.498, 0.993, 8.57], [4.831, 1.484, 5.873], [4.603, 10.494, 7.94], [3.725, 9.934, 12.481], [6.742, 6.724, 6.856], [9.913, 8.779, 6.788], [4.023, 2.496, 8.172], [3.323, 0.632, 10.115], [2.899, 4.032, 12.234], [5.576, 7.922, 13.93], [9.71, 5.858, 10.768], [6.857, 8.356, 7.1], [4.236, 6.001, 11.309], [2.295, 6.367, 13.353], [9.622, 3.501, 9.778], [6.042, 4.073, 10.85], [1.055, 6.288, 7.666], [3.473, 5.502, 12.678], [6.95, 3.386, 11.992], [1.317, 7.613, 8.556], [7.925, 6.497, 15.994], [0.813, 2.128, 5.825], [8.667, 8.153, 10.014], [2.126, 0.716, 7.717], [3.895, 2.288, 14.639], [6.118, 3.391, 13.401], [6.137, 9.443, 6.104], [0.316, 3.752, 12.117], [1.034, 7.464, 10.129], [3.329, 0.796, 11.717], [1.988, 1.558, 12.237], [4.631, 5.502, 13.867], [5.452, 5.758, 7.227], [7.668, 1.016, 13.265], [3.242, 7.932, 6.435], [4.287, 6.706, 6.62], [6.677, 6.679, 10.594], [4.372, 2.923, 6.629], [5.309, 5.519, 8.833], [1.709, 3.071, 11.685], [8.229, 7.007, 14.503], [1.457, 2.403, 20.404], [8.196, 5.864, 18.829], [3.004, 3.719, 22.49], [4.754, 5.133, 22.976], [4.924, 6.246, 19.444], [9.844, 3.257, 20.47], [4.754, 10.38, 22.99], [6.508, 6.245, 22.696], [6.464, 8.976, 20.389], [10.003, 3.715, 22.494], [1.254, 5.13, 22.976], [3.058, 8.909, 20.321], [9.925, 4.526, 18.824], [3.004, 0.993, 22.694], [10.133, 8.811, 20.369], [4.753, 9.006, 24.461], [1.271, 1.099, 18.853], [8.25, 3.758, 24.449], [4.98, 0.929, 18.66], [4.712, 7.652, 20.833], [10.005, 2.464, 24.078], [3.003, 8.967, 22.506], [4.751, 3.761, 24.447], [1.255, 10.378, 22.99], [9.853, 1.611, 19.199], [9.69, 6.885, 19.862], [8.12, 2.342, 20.828], [10.348, 8.872, 17.017], [8.541, 7.466, 17.183], [8.256, 5.131, 22.979], [1.254, 6.565, 24.507], [8.283, 9.669, 20.939], [4.755, 1.322, 24.506], [6.501, 3.72, 22.492], [6.502, 8.968, 22.506], [1.112, 4.873, 20.82], [1.51, 2.878, 17.755], [1.255, 1.321, 24.508], [1.257, 3.759, 24.447], [1.033, 2.392, 15.338], [3.004, 7.712, 24.085], [4.812, 4.841, 20.904], [8.26, 6.564, 24.51], [10.004, 0.988, 22.698], [6.506, 0.993, 22.696], [1.683, 7.428, 20.685], [0.919, 8.219, 18.617], [6.594, 10.106, 18.714], [1.244, 10.123, 20.698], [10.006, 6.243, 22.692], [10.002, 8.964, 22.505], [4.754, 6.566, 24.505], [6.52, 3.377, 20.3], [8.253, 10.378, 22.992], [6.505, 2.469, 24.077], [3.856, 7.256, 15.76], [2.981, 3.725, 20.405], [8.192, 4.84, 20.719], [4.54, 2.425, 20.074], [3.005, 2.469, 24.075], [4.778, 10.22, 20.683], [3.003, 6.245, 22.691], [10.568, 7.71, 15.283], [10.512, 10.18, 14.331], [8.305, 0.792, 18.104], [8.255, 1.319, 24.511], [10.006, 7.711, 24.085], [1.254, 9.006, 24.461], [6.506, 7.714, 24.087], [3.01, 10.356, 18.706], [8.25, 9.005, 24.463], [9.392, 9.642, 18.718], [0.279, 4.945, 15.102], [3.58, 8.847, 16.942], [4.561, 1.804, 12.084], [10.298, 4.033, 16.784], [9.152, 2.312, 16.767], [1.597, 6.34, 15.276], [7.851, 9.907, 13.152], [2.994, 5.346, 19.157], [6.268, 6.336, 15.969], [0.999, 5.959, 17.393], [8.439, 5.101, 16.726], [1.05, 6.229, 19.293], [0.603, 0.365, 17.064], [1.915, 8.938, 16.282], [2.918, 4.664, 15.97], [6.811, 7.271, 19.408], [10.11, 1.121, 15.413], [4.715, 10.232, 16.718], [4.046, 2.275, 17.422], [6.711, 2.079, 18.601], [6.086, 0.884, 13.913], [5.639, 9.473, 12.825], [8.775, 10.267, 16.316], [9.355, 8.546, 13.855], [2.836, 2.896, 16.178], [6.382, 4.854, 18.833]]}, "run_times": ["melt and quench of 2 cells with the learned potential PET-MAD, 64 runs (170 atoms): 2,002 to 7,638 s each on 4 vCPUs (AMD EPYC, Intel Xeon).", "r²SCAN relaxation, 128 runs (170 atoms): 120 to 1,322 s each on 16 vCPUs (AMD EPYC, Intel Xeon).", "HSE06 single point, 4 runs (170 atoms): 693 to 792 s each on 16 vCPUs (AMD EPYC)."]}